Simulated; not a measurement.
{"formula": "MgZnGeO4", "space_group": "P4_122", "property": "band gap under pressure", "method": {"name": "r²SCAN, from cells of slightly less and more volume with the shape and atoms relaxed, at 0 K", "program": "dft", "known_error": "In our tests of r²SCAN on nine mostly stiff crystals without moments, the gap's dE/d ln V was on average 1.0 eV from the measured one and its dE/dP 7 meV per GPa, though a soft crystal's error per GPa can be many times that."}, "notes": ["The remaining notes are on the crystal's structure and ground state.", "The gap in r²SCAN is typically 20 to 30% too narrow, by our tests."], "structure": {"cell": {"a": 5.895, "c": 8.255}, "sites": [["Mg", "4a", 0, 0.2494, 0], ["Zn", "4c", 0.249, 0.249, 0.375], ["Ge", "4b", 0.5, 0.246, 0], ["O", "8d", 0.0327, 0.2676, 0.7504], ["O", "8d", 0.2679, 0.4812, 0.9809]], "relaxed_in": "r²SCAN", "starting_structure": "a calculated one from the Open Quantum Materials Database"}, "values": {"gap_slope_with_pressure_meV_per_GPa": 39.9, "gap_slope_with_log_volume_eV": -7.15, "least_direct_gap_slope_with_log_volume_eV": -7.14, "hydrostatic_bulk_modulus_GPa": 179}, "ground_state": {"method": "r²SCAN", "program": "dft", "energy_above_hull_meV_per_atom": 0, "band_gap_eV": 3.53, "magnetic_order": "none"}, "notes_on_the_results": {"notes": ["With 2% less and more volume (steps of 0.02 in ln V), and the shape and atoms relaxed, the pressure changes by +3.74 and −3.43 GPa, which is a bulk modulus of 179 GPa. Each 1% of volume changes a by 0.32% and c by 0.36%.", "The r²SCAN gap changes by +144 meV when squeezed and by −142 meV when stretched, so dE/d ln V is −7.15 eV and dE/dP is 39.9 meV per GPa.", "The least direct gap changes by +143 meV when squeezed and by −142 meV when stretched, so its dE/d ln V is −7.14 eV and its dE/dP is 39.8 meV per GPa."]}, "run_times": {"this_property": ["r²SCAN relaxation in a fixed cell, 5 runs (28 atoms, 150 k-points): from 16 s (2 steps) to 35 s (4 steps) on 16 vCPUs (AMD EPYC), summing to 2.1 min.", "r²SCAN single point with band energies, 3 runs (28 atoms, 36 k-points, bands at 16 k-points): 19 s each on 4 vCPUs (AMD EPYC), summing to 57 s.", "Together these used 37 vCPU-minutes."]}}